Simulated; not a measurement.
{"formula": "CdSnGeAsP", "space_group": "P1", "property": "optical response and colour of a metal", "method": {"name": "r²SCAN", "program": "dft", "known_error": "In our tests on 21 metals, its reflectance near 633 nm missed the measured one by 4 percentage points in the median, but by 19 to 28 in copper, TiN and AuAl₂, and in an earlier test by 38 in VN."}, "notes": ["The spectrum is that of independent particles, without local fields or spin–orbit coupling. The free electrons' damping isn't calculated, but taken as 0.1 eV. The transitions between bands are smeared by 0.1 eV, and their lifetimes, which would smooth peaks and dips, are left out.", "A reflectance is a flat surface's at normal incidence, and the colour is that of its mirror reflection in daylight. They and ε are means over polarisations. The film is free-standing and has that mean ε, and the sunlight is AM1.5G. The sphere is far smaller than the wavelength, and a value for a range is a mean over photon energy."], "caution": "The crystal's structure or ground state is in some doubt; see the notes after the results.", "values": {"unscreened_plasma_energy_of_free_electrons_eV": null, "polarisation_of_plasmon_and_onset": "none, as they are those of the mean ε", "lowest_plasmon_eV": null, "interband_onset_eV": 0.63, "reflectance_percent": {"450 nm": 45, "550 nm": 45, "633 nm": 46, "650 nm": 46}, "permittivity_at_633_nm": {"ε1": 19, "ε2": 15}, "interband_ε2": {"0.5 eV": 0.15, "0.75 eV": 3.0, "1 eV": 5.6, "1.25 eV": 7.1, "1.5 eV": 7.3, "2 eV": 15, "3 eV": 18, "5 eV": 11}, "colour_CIELAB": {"L*": 73, "a*": 1, "b*": 0, "C*": 1}, "sunlight_absorbed_by_an_opaque_piece_percent": 56, "daylight_through_a_10_nm_film_percent": 26, "width_of_hyperbolic_range_eV": 0.0, "absorption_of_a_small_sphere_in_water_um2_per_um3": {"400 to 700 nm": 7.1, "700 to 1350 nm": 1.8}, "mean_interband_ε2_from_800_to_2500_nm": 4.9}, "structure": {"cell": {"a": 3.906, "b": 5.083, "c": 6.59, "alpha": 112.63, "beta": 90.16, "gamma": 91.12}, "sites": [["Cd", "1a", 0, 0, 0], ["Sn", "1a", 0.7587, 0.5155, 0.3243], ["Ge", "1a", 0.255, 0.2262, 0.7184], ["As", "1a", 0.2666, 0.8696, 0.3354], ["P", "1a", 0.7656, 0.5148, 0.7161]], "relaxed_in": "r²SCAN", "starting_structure": "a calculated one from the Alexandria database"}, "ground_state": {"method": "r²SCAN", "program": "dft", "energy_above_hull_meV_per_atom": 99, "magnetic_order": "none"}, "notes_on_the_results": {"notes": ["In this method it is a semimetal, whose few free carriers depend on how the Fermi level is smeared. Their plasma energy comes out about 0.6 eV (0.7 nearly perpendicular to the ab plane, 0.6 at 32° from b and 0.5 at 33° from a), which is too rough to count as a value, and the plasmon gets none either.", "Up to 8 eV, the mean ε₂ of the transitions between bands has a local peak of 22 at 3.6 eV. It first reaches 1 at 0.63 eV.", "At 633 nm, depending on the polarisation, the reflectance runs from 45 to 48%, a contrast of 4 points by the unrounded values.", "The absorption of a small sphere of it in water has no strong, clear peak between 0.5 and 5 eV, but rises to 48 μm² per μm³ by 5 eV. The sphere's plasmon needs ε₁ near −3.5 and a small ε₂.", "From 3.61 eV to 4.28 eV, ε₁ is negative for one polarisation and positive for another. But to count as hyperbolic it has to be larger in size than ε₂ in both, and no such range is 0.05 eV wide. Within that stretch it comes nearest at 3.82 eV, where ε is −4.6 + 21i at 9° from b and 4.3 + 19i at 38° from a.", "The remaining notes are on the crystal's structure and ground state.", "The ground state's bands, in r²SCAN, touch or overlap only slightly, and that functional can close a real gap."]}, "run_times": {"this_property": ["r²SCAN single point with independent-particle optics (5 atoms, 576 k-points, 35 empty bands): 4.0 min on 16 vCPUs (AMD EPYC)."]}}